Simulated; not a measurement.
{"formula": "Fe4O5", "space_group": "Cmcm", "property": "relaxed structure and ground state", "method": {"name": "optB86b-vdW", "program": "VASP 6.6.1", "in_general": "The crystal is relaxed with density functional theory in VASP, a plane-wave PAW code, using optB86b-vdW, a nonlocal van der Waals functional, with spin. DFT starts from a learned potential's guess (PET-MAD or PET-OMat) where that lies near the starting structure, and from the starting structure too where the guess goes far. A few collinear magnetic orders are tried wherever a moment survives, and the relaxation keeps the starting symmetry unless such an order lowers it. All this is at 0 K, for perfectly ordered crystals, without zero-point energy, spin–orbit coupling or a Hubbard U. VASP gives the energies, forces and stresses, and our own optimiser moves the atoms and the cell, with the stress corrected for the finite cutoff.", "caveats": ["This functional's exchange is a GGA's, which makes a magnetic insulator's gap far too narrow, or closes it. In our test rev-vdW-DF2 gave NiCl₂ 1.0 eV, where HSE06 gave 4.2.", "The ground state's runs didn't search the filling of the open d or f shell, so a state of lower energy, perhaps with a gap, may have been missed."]}, "notes": ["This functional's exchange is a GGA's, which makes a magnetic insulator's gap far too narrow, or closes it. In our test rev-vdW-DF2 gave NiCl₂ 1.0 eV, where HSE06 gave 4.2."], "structure": {"cell": {"a": 2.804, "b": 9.879, "c": 12.582}, "sites": [["Fe", "4a", 0, 0, 0], ["Fe", "4c", 0, 0.5045, 0.25], ["Fe", "8f", 0, 0.2567, 0.6206], ["O", "4c", 0, 0.8467, 0.25], ["O", "8f", 0, 0.0905, 0.1433], ["O", "8f", 0, 0.359, 0.0421]], "relaxed_in": "optB86b-vdW", "starting_structure": "a measured one from the Crystallography Open Database", "before_relaxation": {"space_group": "Cmcm", "cell": {"a": 2.896, "b": 9.822, "c": 12.581}, "sites": [["Fe", "4a", 0, 0, 0], ["Fe", "4c", 0, 0.4925, 0.25], ["Fe", "8f", 0, 0.2657, 0.616], ["O", "4c", 0, 0.8236, 0.25], ["O", "8f", 0, 0.0894, 0.1423], ["O", "8f", 0, 0.354, 0.0374]]}}, "values": {"volume_Å3_per_atom": 9.68, "density_g_per_cm3": 5.78, "band_gap_eV": 0.0, "magnetic_order": "ferrimagnetic", "net_spin_moment_μB_per_formula_unit": 4.17, "largest_atomic_spin_moment_μB": 3.44}, "measured": ["Measured at an unlisted temperature: a = 2.896 Å, b = 9.822 Å and c = 12.581 Å (Guignard and Crichton, Mineralogical Magazine 78, 361, 2014; COD 9017651). The relaxed volume is 2.6% smaller. In the measured cell, the relaxed fractional coordinates put every atom within 0.23 Å of its measured place. One Fe atom's 6 nearest O in the measured crystal lie at a mean of 2.20 Å, and in the relaxed one the same atoms lie at a mean of 2.11 Å. Either the calculation or the measurement may be at fault, since published coordinates are often much less sure than the cell."], "notes_on_the_results": {"notes": ["Relaxed Fe₄O₅: space group Cmcm, 18 atoms in the primitive cell, 9.68 Å³ per atom, 5.78 g/cm³", "Neighbours: Fe1 has 6 O (2 at 2.01 and 4 at 2.05 Å) [FeO₆ octahedron, angles 86 to 94°]. Fe2 has 6 O (2 at 2.10 and 4 at 2.12 Å) and 4 Fe (2 at 2.80 and 2 at 2.87 Å) [FeO₆ trigonal prism]. Fe3 has 6 O at 1.92 to 2.28 Å and 3 Fe (2 at 2.80 and 1 at 2.87 Å) [FeO₆ octahedron, uneven bonds, angles 79 to 106°]. O1 has 4 Fe (2 at 1.92 and 2 at 2.10 Å). O2 has 5 Fe (1 at 2.01, 2 at 2.08 and 2 at 2.12 Å). O3 has 5 Fe (2 at 2.05, 2 at 2.06 and 1 at 2.28 Å).", "Elemental Fe couldn't be calculated in optB86b-vdW, so there is no formation energy.", "Magnetism: undecided, since the lowest states are too close to rank with confidence. One has opposed spins and no net moment, and the results here are for another, which is ferrimagnetic, with a net moment of 4.17 μB per formula unit (μ₀M = 0.557 T). Spins are parallel out to 2.80 Å, and opposed in half of the Fe2–Fe3 pairs at 2.87 Å and in all of the Fe1–Fe3 pairs at 2.95 Å. The pairs that O bridges at over 140° are Fe–O–Fe at 4.01 Å (146°), half opposed; and Fe–O–Fe at 4.07 Å (165°), all opposed. The moments within atomic spheres, whose radii are about 0.4 of each atom's shortest bond and so grow with it, are Fe1 3.44 and −3.31; Fe2 3.40; Fe3 3.33 and −3.23; O1 0.07; O2 0.20 and 0.06; O3 0.06 and 0.00 μB.", "This is the lowest state found from 66 collinear starts (one more did not converge). On one structure close to the final one, rougher runs with fewer k-points give the states these energies in meV per Fe, by the share of pairs that are opposed: this order (none of Fe1–Fe1 at 2.80 Å, half of Fe2–Fe3 at 2.86 Å, all of Fe1–Fe3 at 2.95 Å, all at 3.10 Å, half of Fe2–Fe3 at 4.00 Å and all of Fe1–Fe3 at 4.07 Å), −124; none of Fe1–Fe1 at 2.80 Å, all of Fe2–Fe3 at 2.86 Å, all of Fe1–Fe3 at 2.95 Å, all at 3.10 Å, all of Fe2–Fe3 at 4.00 Å and all of Fe1–Fe3 at 4.07 Å, −98; none of Fe1–Fe1 at 2.80 Å, half of Fe2–Fe3 at 2.86 Å, half of Fe1–Fe3 at 2.95 Å, half at 3.10 Å, half of Fe2–Fe3 at 4.00 Å and half of Fe1–Fe3 at 4.07 Å, −91; parallel, 0. With each relaxed and with the full k-points, this state lies 132 meV per Fe below parallel spins. The list leaves out further states, from −76 up.", "This order strains the crystal by up to 1.1% and shifts atoms by up to 0.06 Å, which is averaged out in the structure above. Before that averaging, half of Fe3 has 6 O (5 at 1.96 to 2.09 and 1 at 2.34 Å) and half has 6 O at 1.88 to 2.22 Å; half of Fe1 has 6 O (4 at 2.04 and 2 at 2.05 Å) and half has 6 O (2 at 1.98 and 4 at 2.05 Å).", "Band gap (optB86b-vdW): none, so it is a metal. The density of states at the Fermi level, averaged over about 0.1 eV, is 0.41 per eV per atom. Its spin polarisation is 46%, in favour of the minority spin."]}, "run_times": {"this_calculation": ["VASP, optB86b-vdW single point, 78 runs: from 1.9 min (18 atoms, 96 k-points, light settings) to 3.1 h (36 atoms, 48 k-points, spin-polarised, light settings) on 32 vCPUs, summing to 28 h.", "The learned potential PET-OMat, finite-difference Hessian to precondition DFT's relaxation, 22 runs: from 8 s (18 atoms) to 23 s (36 atoms) on 4 vCPUs, summing to 5.1 min.", "VASP, optB86b-vdW relaxation, 23 runs (spin-polarised): from 25 min (18 atoms, 225 k-points, 6 steps) to 4.3 h (36 atoms, 60 k-points, 14 steps) on 32 vCPUs, summing to 36 h.", "VASP, optB86b-vdW single point, with its SCF unconverged, 2 runs (18 atoms, 96 k-points, spin-polarised, light settings): 60 to 62 min each on 32 vCPUs.", "VASP, check of an input that wasn't run, unfinished: 2 s on 32 vCPUs (AMD EPYC).", "VASP, optB86b-vdW single point with band energies (18 atoms, 320 k-points, bands at 217 k-points, spin-polarised): 34 min on 32 vCPUs (AMD EPYC).", "Together these used 2122 vCPU-hours."]}}